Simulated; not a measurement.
{"material": "amorphous Sn₅₅In₄₅ oxide", "family": "amorphous oxide semiconductors", "design": {"base": "Sn", "second": "In", "second_percent": 45, "third": null, "third_percent": 0, "fourth": null, "fourth_percent": 0}, "nominal_atomic_percent": {"In": 16.22, "O": 63.96, "Sn": 19.82}, "method": "One cell of this glass, which learned potentials quenched from the melt and DFT then relaxed. One cell's values scatter about the glass's. Springs kept the hot anions from pairing. So fast a quench leaves more disorder than a real glass has, and the composition may really crystallise or unmix. VASP then calculated the cells in r²SCAN+rVV10 at one k-point, without spin. A cell counts as relaxed if no force is over 0.15 eV/Å. A learned potential proposes how the ions follow a strain or a field, and directions in which it slides are pinned. That can leave one cell's modulus a fifth too high. The moduli are Voigt's averages, an upper bound. Neighbours are counted within 1.32 times the cation's usual distance to its three nearest anions, and their means are over the cations. The mean bond length averages each kind of bond's median. The formation energy is from the elements' crystals and molecules, whose runs had their own cutoff and k-meshes, with no correction. The electrons' responses are plain r²SCAN's. The spectrum is of independent electrons on a finer mesh, with the empty bands raised by HSE06's shift. Tauc's line is fitted where α is 30,000 to 200,000 per cm, and no gap is given where it ends well below the cells' lowest transitions. The index is at 633 nm, from ε∞ in a finite field, with that spectrum's dispersion.", "check_against_measurements": {"summary": "Against measurements on dense films and bulk glasses of oxides and oxynitrides, this method's mean error, and its root-mean-square error in a change, were: density 1% low and 5% (45 cases); Young's modulus 18% low and 21% (29 cases); index 1% high and 3% (34 cases); dielectric constant κ 3% low and 37% (76 cases); Tauc gap 13% low and 23% (31 cases, and 1 with no value). Over amorphous materials of all sorts, they were 1% high and 2% for 50 bond lengths, and 1% high and 13% for 53 coordination numbers. No formation energy or thermal conductivity was compared.", "properties": {"density": {"bar": "met", "least_change_taken_as_resolved": "12%"}, "Young's modulus": {"bar": "missed, with an error in a change of 21% (23% among films), against a bar of 11% and 64% for predicting no change", "least_change_taken_as_resolved": "26%"}, "refractive index": {"bar": "missed, with an error in a change of 4.1% among films, against a bar of 3.5% and 19% for predicting no change", "least_change_taken_as_resolved": "7%"}, "dielectric constant κ": {"bar": "missed, with an error in a change of 37% (45% among films), against a bar of 15% and 90% for predicting no change", "least_change_taken_as_resolved": "57%"}, "mean bond length": {"bar": "missed, with an error in a change of 2.7% among films, against a bar of 2% and 22% for predicting no change", "least_change_taken_as_resolved": "4%"}, "mean coordination number": {"bar": "missed, with an error in a change of 13% (15% among films), against a bar of 10% and 69% for predicting no change", "least_change_taken_as_resolved": "17%"}}}, "atoms_in_the_cell": {"In": 16, "O": 64, "Sn": 20}, "density_g_per_cm3": 6.584, "youngs_modulus_gpa": 103.51, "mean_coordination": 5.778, "mean_bond_length_angstrom": 2.103, "formation_energy_ev_per_atom": -1.758, "bulk_modulus_gpa": 119.177, "shear_modulus_gpa": 38.189, "failures": [], "structure_from_the_learned_potential": {"cubic_cell_side_angstrom": 10.987, "positions_angstrom": {"In": [[5.814, 2.487, 8.331], [0.627, 10.399, 7.852], [4.979, 2.944, 0.426], [1.214, 6.952, 2.412], [3.503, 4.741, 2.767], [1.436, 9.986, 0.821], [9.321, 8.045, 2.401], [1.449, 7.626, 9.424], [8.342, 3.82, 10.691], [5.382, 9.152, 0.324], [8.195, 4.537, 5.796], [7.816, 6.97, 9.445], [4.821, 5.5, 10.008], [3.749, 0.875, 2.35], [6.669, 10.327, 7.85], [6.267, 2.607, 4.056]], "O": [[6.376, 7.113, 10.981], [4.962, 7.571, 4.764], [10.277, 6.191, 2.723], [1.298, 1.62, 10.887], [9.057, 5.335, 9.363], [9.113, 7.876, 0.287], [0.317, 8.852, 2.901], [9.665, 2.773, 9.388], [6.669, 5.87, 5.957], [6.642, 9.624, 4.609], [4.851, 1.466, 9.959], [7.959, 8.955, 8.891], [2.999, 8.668, 7.067], [7.677, 1.133, 3.775], [8.941, 8.441, 5.43], [9.88, 0.162, 9.291], [7.53, 7.121, 3.316], [5.026, 5.047, 1.254], [1.054, 4.128, 9.432], [4.964, 9.55, 9.223], [9.378, 3.121, 6.692], [1.877, 9.957, 9.439], [0.916, 3.702, 6.879], [3.362, 3.846, 10.273], [2.616, 1.396, 8.05], [3.497, 7.08, 9.563], [1.312, 7.947, 0.489], [10.978, 3.521, 3.97], [8.237, 0.109, 6.564], [10.358, 0.533, 4.438], [1.818, 1.013, 5.198], [3.734, 6.196, 6.64], [0.783, 6.342, 7.933], [6.107, 8.574, 6.954], [5.03, 4.343, 4.106], [3.014, 9.365, 4.246], [3.382, 3.249, 6.137], [4.981, 0.636, 7.312], [6.366, 3.82, 10.039], [2.894, 6.544, 3.537], [1.868, 5.145, 1.502], [5.924, 2.018, 1.975], [10.687, 8.59, 8.401], [8.486, 1.825, 0.791], [10.529, 3.471, 0.976], [7.252, 10.271, 0.253], [6.387, 3.214, 6.278], [5.044, 7.883, 1.988], [5.43, 10.498, 2.204], [8.061, 3.935, 3.856], [8.556, 9.95, 2.725], [5.977, 6.42, 8.524], [10.915, 1.178, 7.153], [9.521, 5.895, 6.684], [10.387, 10.569, 0.682], [3.532, 10.514, 0.444], [4.499, 4.156, 8.124], [8.059, 4.998, 1.392], [0.946, 7.012, 5.145], [4.593, 1.17, 4.309], [1.799, 0.177, 2.517], [0.532, 9.495, 5.97], [7.334, 1.187, 8.762], [3.203, 2.821, 1.768]], "Sn": [[3.561, 0.096, 9.416], [9.075, 1.464, 7.87], [1.044, 10.297, 4.178], [7.356, 0.482, 1.879], [10.659, 7.621, 6.528], [4.949, 9.137, 3.576], [3.603, 1.272, 6.029], [10.555, 4.713, 8.092], [9.044, 9.642, 10.402], [4.553, 7.771, 7.955], [2.533, 3.487, 8.142], [8.562, 10.517, 4.684], [6.486, 6.31, 1.829], [6.972, 7.731, 5.317], [10.304, 1.498, 10.945], [0.15, 2.287, 5.484], [1.635, 3.555, 0.381], [9.646, 4.306, 2.671], [4.93, 4.706, 6.119], [2.857, 7.528, 5.343]]}}, "structure_relaxed_by_dft": {"cubic_cell_side_angstrom": 10.971, "positions_angstrom": {"In": [[5.808, 2.49, 8.318], [0.651, 10.386, 7.829], [4.975, 2.943, 0.431], [1.209, 6.939, 2.409], [3.487, 4.728, 2.773], [1.429, 9.98, 0.82], [9.303, 8.032, 2.386], [1.43, 7.611, 9.434], [8.318, 3.803, 10.666], [5.389, 9.129, 0.322], [8.18, 4.528, 5.788], [7.797, 6.955, 9.412], [4.799, 5.502, 9.998], [3.738, 0.866, 2.35], [6.654, 10.318, 7.842], [6.261, 2.606, 4.047]], "O": [[6.372, 7.096, 10.966], [4.951, 7.557, 4.762], [10.257, 6.181, 2.715], [1.315, 1.6, 10.85], [9.041, 5.323, 9.355], [9.114, 7.851, 0.27], [0.309, 8.835, 2.908], [9.662, 2.774, 9.359], [6.657, 5.861, 5.946], [6.628, 9.615, 4.609], [4.844, 1.468, 9.946], [7.938, 8.941, 8.868], [2.997, 8.688, 7.042], [7.67, 1.135, 3.769], [8.926, 8.421, 5.431], [9.877, 0.164, 9.274], [7.518, 7.112, 3.314], [5.013, 5.032, 1.264], [1.056, 4.117, 9.424], [4.948, 9.542, 9.214], [9.357, 3.099, 6.658], [1.873, 9.933, 9.437], [0.912, 3.71, 6.855], [3.362, 3.839, 10.261], [2.616, 1.392, 8.043], [3.479, 7.082, 9.55], [1.314, 7.939, 0.504], [10.964, 3.505, 3.944], [8.231, 0.101, 6.562], [10.336, 0.537, 4.432], [1.812, 1.016, 5.187], [3.709, 6.192, 6.636], [0.778, 6.334, 7.943], [6.097, 8.56, 6.949], [5.024, 4.342, 4.1], [3.004, 9.362, 4.229], [3.38, 3.238, 6.108], [4.986, 0.64, 7.292], [6.351, 3.825, 10.012], [2.893, 6.54, 3.53], [1.86, 5.139, 1.496], [5.93, 2.02, 1.968], [10.659, 8.592, 8.397], [8.476, 1.82, 0.777], [10.536, 3.444, 0.983], [7.257, 10.246, 0.245], [6.382, 3.213, 6.272], [5.05, 7.87, 1.993], [5.437, 10.482, 2.2], [8.051, 3.928, 3.845], [8.544, 9.934, 2.719], [5.955, 6.406, 8.507], [10.91, 1.18, 7.144], [9.5, 5.883, 6.688], [10.368, 10.558, 0.69], [3.528, 10.494, 0.463], [4.48, 4.156, 8.107], [8.047, 4.984, 1.384], [0.938, 6.972, 5.154], [4.591, 1.166, 4.297], [1.779, 0.194, 2.509], [0.533, 9.474, 5.954], [7.329, 1.192, 8.761], [3.19, 2.808, 1.781]], "Sn": [[3.548, 0.097, 9.43], [9.066, 1.458, 7.853], [1.033, 10.289, 4.163], [7.352, 0.482, 1.871], [10.633, 7.609, 6.524], [4.941, 9.127, 3.576], [3.6, 1.261, 6.013], [10.537, 4.7, 8.094], [9.047, 9.619, 10.368], [4.536, 7.77, 7.944], [2.524, 3.481, 8.116], [8.544, 10.504, 4.677], [6.475, 6.291, 1.832], [6.959, 7.721, 5.316], [10.3, 1.496, 10.921], [0.144, 2.288, 5.472], [1.643, 3.539, 0.385], [9.631, 4.3, 2.658], [4.921, 4.708, 6.11], [2.843, 7.521, 5.333]]}}, "run_times": ["melt and quench on the learned potential PET-MAD-S 1.6, 5 runs (97 to 100 atoms): 2,362 to 6,273 s each on 16 vCPUs (AMD EPYC, Intel Xeon).", "r²SCAN+rVV10 relaxation in VASP, 6 runs (97 to 100 atoms): 687 to 2,080 s each on 16 vCPUs (AMD EPYC, Intel Xeon).", "r²SCAN response to a field in VASP, 4 runs (97 to 100 atoms): 1,375 to 3,747 s each on 16 vCPUs (AMD EPYC, Intel Xeon).", "r²SCAN+rVV10 force constants in VASP, 4 runs (97 to 100 atoms): 758 to 1,248 s each on 16 vCPUs (AMD EPYC, Intel Xeon).", "r²SCAN+rVV10 elastic constants in VASP, 6 runs (97 to 100 atoms): 1,371 to 2,165 s each on 16 vCPUs (AMD EPYC, Intel Xeon).", "HSE06 levels in VASP, 4 runs (97 to 100 atoms): 265 to 383 s each on 16 vCPUs (AMD EPYC, Intel Xeon).", "r²SCAN optical spectrum in VASP, 4 runs (97 to 100 atoms): 1,161 to 2,067 s each on 16 vCPUs (AMD EPYC, Intel Xeon).", "melt and quench on the learned potential PET-MAD-S 1.6 (with VASP's single points, to correct its pressure) (100 atoms): 3,169 s on 16 vCPUs (Intel Xeon)."]}